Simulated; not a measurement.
{"formula": "Pt2Si3", "space_group": "P6_3/mmc", "property": "surface energy and work function", "of": {"face": "(0 0 0 1)", "termination": "half a plane of Si, with Pt at 1.36 Å beneath it as cut"}, "method": {"name": "r²SCAN on a slab", "program": "dft", "known_error": "In our r²SCAN tests, work functions were 0.2 eV too low on average and up to 0.7 (37 faces of 16 crystals), and five elements' mean surface energies within 21% of measurement; compounds' are untested."}, "notes": ["The surface stress is rough: in our test on one face of a metal, it went from 0.8 to 1.9 N/m with the mesh and the thickness.", "The cut leaves half of one plane on each side, and a face that ends in a whole plane can have very different values.", "The cut breaks 22.7 Pt–Si (2.63 Å) and 7.6 Pt–Pt (2.72 Å) bonds per nm², for the two new faces together.", "The slab is bare and stoichiometric. A learned potential (PET-OMat) chose its cut and starting positions, from which r²SCAN relaxed it. A reconstruction may have been missed, and no other thickness was tried.", "The values leave out spin–orbit coupling."], "structure": {"cell": {"a": 3.91, "c": 12.011}, "sites": [["Pt", "4f", "1/3", "2/3", 0.1369], ["Si", "2b", 0, 0, 0.25], ["Si", "4f", "1/3", "2/3", 0.5648]], "relaxed_in": "r²SCAN", "starting_structure": "a calculated one from the Materials Project", "slab": {"atoms": 20, "thickness_A": 12.0, "surface_cell": {"a": 3.91, "b": 6.77, "gamma": 90.0}}}, "values": {"surface_energy_J_per_m2": 1.32, "work_function_eV": 4.99, "tensile_surface_stress_averaged_over_directions_N_per_m": -0.8, "outer_atoms_move_out_from_slab_middle_A": {"Si": -0.42}}, "ground_state": {"method": "r²SCAN", "program": "dft", "energy_above_hull_meV_per_atom": 17, "magnetic_order": "none"}, "notes_on_the_results": {"notes": ["Another cut of this face gives 1.29 J/m²."]}, "run_times": {"this_property": ["The learned potential PET-OMat, first guess at the structure, which DFT may not use (10 atoms): 13 s on 4 vCPUs (AMD EPYC).", "The learned potential PET-OMat, screening and relaxations of candidate slabs, 3 runs (at most 112 atoms): from 17 s (1 face) to 6.0 min (15 faces) on 16 vCPUs (AMD EPYC), summing to 7.3 min.", "r²SCAN relaxation in a fixed cell, 4 runs (cell with vacuum): from 6 s (10 atoms, 100 k-points, 4 steps) to 2.0 min (40 atoms, 30 k-points, 7 steps) on 16 vCPUs (AMD EPYC), summing to 4.9 min.", "r²SCAN single point, 4 runs: from 16 s (20 atoms, 672 k-points) to 46 s (40 atoms, 56 k-points, cell with vacuum) on 16 vCPUs (AMD EPYC), summing to 1.9 min.", "r²SCAN single point, 4 runs (10 atoms): from 16 s (196 k-points, cell with vacuum) to 2.9 min (1,232 k-points) on 4 vCPUs (AMD EPYC), summing to 5.6 min.", "Together these used 4.1 vCPU-hours.", "These runs were for 4 cuts of its faces together."]}}